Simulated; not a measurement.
{"formula": "Bi2O3", "space_group": "P2_1/c", "property": "point defect", "of": {"defect": "Zr on Bi's site", "site": ["Bi", "4e", 0.4588, 0.5418, 0.723]}, "method": {"name": "HSE06 supercell at one k-point, with the atoms held where r²SCAN left them after a search in PBEsol, and corrected for its size", "program": "VASP 6.6.1, with our DFT code for the band gap and the permittivities, and pydefect 0.10.1 for the correction", "known_error": "Twenty donors' levels were 0.13 eV from measured ones on average, but the eight deeper than 0.1 eV were 0.3 off and the worst 1.2."}, "notes": ["Charges from +1 to −1 were calculated, in a supercell of 60 atoms whose images lie 10.1 Å apart. There, at one mean-value k-point, away from Γ, VASP relaxed eleven defect structures with PBEsol, and then, with r²SCAN, the best at each charge that the defect held. A relaxation stops, often at its first step in the second functional, once it is predicted to gain under 4 meV more in the first or 8 meV in the second, and that gain is counted. One that runs out of steps may have up to 50 meV left. The size correction (after Kumagai and Oba) uses a static permittivity of 22 to 42 by axis. Of two sites it is on the one that is lowest at a charge of +1, by 0.11 eV in PBEsol. Its other charges were started only there, and on another site its levels may differ.", "Where Zr has a partly filled d or f shell, its levels are less sure, since its structures and spins are r²SCAN's, and a hybrid too can misplace such a shell.", "In such a compound of Bi, HSE06's gap may be too wide as well as too narrow, and the levels' depths err with it.", "The remaining notes are on the crystal's structure and ground state.", "With spin–orbit coupling a gap in r²SCAN is usually too narrow, so it needn't be nearer the real one than the gap without."], "caution": "Some of these results are doubtful; see the notes after them.", "values": {"host_band_gap_eV": 3.37, "stable_charges": [1, -1], "further_charges_may_be_stable": true, "transition_levels": [{"charges": "+1/-1", "above_valence_band_eV": 2.78, "below_conduction_band_eV": 0.59}]}, "structure": {"cell": {"a": 5.869, "b": 8.224, "c": 7.514, "beta": 112.92}, "sites": [["Bi", "4e", 0.0239, 0.1822, 0.3624], ["Bi", "4e", 0.4588, 0.5418, 0.723], ["O", "4e", 0.2321, 0.5287, 0.991], ["O", "4e", 0.265, 0.5478, 0.373], ["O", "4e", 0.2771, 0.1964, 0.2086]], "relaxed_in": "r²SCAN", "starting_structure": "a measured one from the Crystallography Open Database"}, "ground_state": {"method": "r²SCAN", "program": "our DFT code", "energy_above_hull_meV_per_atom": 0, "magnetic_order": "none"}, "notes_on_the_results": {"notes": ["VASP then ran HSE06 on four of the defect's structures and on the perfect cell, with the atoms held. Those are the states that were stable in r²SCAN or might become so, and the hybrid hasn't tested any other charge. The valence-band top is the perfect cell's highest level, moved by r²SCAN's step from its k-point to the true top, and the gap of 3.4 eV is HSE06's by our DFT code. These values leave out spin–orbit coupling, which narrows the ground state's gap by 0.28 eV.", "As the Fermi level rises through the gap, the defect's charge goes from +1 to −1. (+1/−1) lies 2.78 eV above the valence-band top and 0.59 eV below the conduction-band bottom. It takes more than one electron at once, but there the charge 0 lies 0.07 eV higher, so near that a negative U isn't shown.", "Counting from the valence-band top, the study from r²SCAN's energies, in the same gap, has (+1/−1) at 2.74 eV.", "At a charge of +1, it has 5 O at 2.00 to 2.22 Å, where Bi had 5 O at 2.15 to 2.59 Å. At a charge of −1, it has 6 O at 2.01 to 2.26 Å, where Bi had 5 O at 2.15 to 2.59 Å, and one O atom has moved 1.5 Å off its site.", "Places off the site weren't searched at a charge of +1, and so small an ion may lie lower at one. Only the nearest neighbours are listed, so longer bonds may be left out.", "The remaining notes are on the crystal's structure and ground state.", "Without spin–orbit coupling, a wide gap in r²SCAN of an oxide of Bi is typically within about 10% of the measured edge of absorption."]}, "run_times": {"this_property": ["Our DFT code, r²SCAN single point (20 atoms, 36 k-points): 8 s on 4 vCPUs (Intel Xeon).", "Our DFT code, HSE06 single point with band energies (20 atoms, 36 k-points, bands at 4 k-points): 87 s on 16 vCPUs (AMD EPYC).", "Our DFT code, r²SCAN single point with band energies (20 atoms, 60 k-points, bands at 4 k-points): 14 s on 4 vCPUs (Intel Xeon).", "Our DFT code, r²SCAN DFPT Γ-point phonons, permittivity and Born charges with their ground state (20 atoms, 48 k-points, 48-point k-mesh for the density and further k-points of its own for the field's response): 55 s on 16 vCPUs (AMD EPYC).", "pydefect, finite-size charge corrections, 19 runs: 2 to 3 s each on 4 vCPUs (AMD EPYC), summing to 49 s.", "Its runs, timed or not, include those on the perfect crystal, and the semilocal search for the defect's structures."]}}